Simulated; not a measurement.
{"formula": "Mn3ZnC", "space_group": "Pm-3m", "property": "vacancy", "of": {"defect": "Mn vacancy", "charge": 0}, "method": {"name": "r²SCAN supercell, relaxed in a fixed cell", "program": "dft", "known_error": "In 25 pure metals the vacancy's energy was 0.3 eV from the measured one on average and up to 1.1 eV off; no alloy or metallic compound was checked, and of magnetic compounds only two oxides, whose O vacancies were 0.3 and 0.9 eV too high."}, "notes": ["It is in a ferromagnetic supercell of 60 atoms that repeats every 9.7 Å.", "In the compound the chemical potential of Mn is at most its element's, and wherever it is lower, the vacancy costs less by as much.", "The remaining notes are on the crystal's structure and ground state.", "A non-collinear magnetic order, of which none was calculated, may be lower.", "r²SCAN can give a metal moments that are too large, or that the real one lacks, and can choose the wrong order.", "r²SCAN's large moments on Mn made several metals' volumes over 5% too large in our tests."], "caution": "The crystal's structure or ground state is in some doubt; see the notes after the results.", "values": {"formation_energy_with_its_atom_put_in_its_element_eV": 1.97, "the_same_with_no_atom_moved_eV": 2.17, "element_as": "antiferromagnetic δ-Mn (space group Im-3m, lower in r²SCAN than its usual form)", "change_of_net_moment_muB": -3.9}, "structure": {"cell": {"a": 3.97}, "sites": [["Mn", "3c", 0, 0.5, 0.5], ["Zn", "1a", 0, 0, 0], ["C", "1b", 0.5, 0.5, 0.5]], "relaxed_in": "r²SCAN", "starting_structure": "a calculated one from the Materials Project"}, "ground_state": {"method": "r²SCAN", "program": "dft", "energy_above_hull_meV_per_atom": 0, "magnetic_order": "ferromagnetic", "kind_of_order_is_decided_in_this_method": false}, "notes_on_the_results": {"notes": ["Relaxing moves the nearest atoms: 2 C by 0.08 Å inwards.", "A learned potential (PET-OMat) gave DFT its first guess, and found no other low minimum by pushing the atoms around this vacancy.", "The remaining notes are on the crystal's structure and ground state.", "The magnetic order is undecided, since the lowest states are too close to rank with confidence."]}, "run_times": {"this_property": ["The learned potential PET-OMat, relaxations of a supercell with a vacancy (59 atoms, 1 defect position): 45 s on 16 vCPUs (AMD EPYC).", "r²SCAN relaxation in a fixed cell, 2 runs (3×3×3 k-mesh, spin-polarised, 4 steps): 91 s (60 atoms) and 1.7 min (59 atoms) on 16 vCPUs (AMD EPYC).", "r²SCAN single point, 2 runs (5 atoms, spin-polarised): 11 s (324 k-points) and 49 s (2,304 k-points) on 4 vCPUs (AMD EPYC).", "r²SCAN single point, 2 runs (59 atoms, spin-polarised): 51 s (3×3×3 k-mesh) and 6.5 min (192 k-points) on 16 vCPUs (AMD EPYC).", "Together these used 3.1 vCPU-hours.", "Its runs, timed or not, include those on the perfect crystal, but not any shared ones behind its element's energy."]}}